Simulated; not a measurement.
{"step": "CHNH* → CNH* + H*", "face": "Ru(10-11)", "about": "Part of a network of reactions for the thermal atomic layer deposition of Ru on itself. The slab was cut from the crystal at rev-vdW-DF2's lattice (a = 2.711, c = 4.276 Å), and is 6.5 Å thick, with its lowest 50% of atoms held. In rev-vdW-DF2 its surface energy is 10% above that of the lowest face that was tried, (0001). In rev-vdW-DF2's tests of this slab with Cl, CO and an adatom, a finer k-mesh than the energies' moved an energy of adsorption by up to 0.02 eV (1.0%), a wider cell (where the site was the same) by 0.008 eV (0.4%), and more held layers by 0.09 eV (4.8%), where the percentages are of those energies' mean size.", "method": "Plane-wave PAW DFT in our DFT code. rev-vdW-DF2 made the structures and vibrations, from starts that learned potentials proposed, and r²SCAN+rVV10, optB88-vdW and RPBE are single points on those structures. optB88-vdW is close kin to rev-vdW-DF2, so their agreement shows little, and RPBE has no dispersion, so it binds large fragments too weakly. A star marks what is adsorbed. Each fragment is alone in its cell on a clean face, where a film that grows is crowded and rough. Energies are electronic, with no zero-point energy unless they say so. The slab is Ru56, with its lowest 28 atoms held, in a cell of 0.93 nm² by 22.5 Å, with a dipole correction. Its k-mesh is 2×2 shifted for structures and 3×3 for energies, which are extrapolated from a Gaussian smearing of 0.2 eV. Each energy had a search for lower electronic states. rev-vdW-DF2's also tested for a magnet, and the other methods have spin only where it found one. Wavenumbers are with the slab held still, so by the reduced mass the stretch of a bond to one of its atoms is too low, by up to about half where that atom is much the lighter. Reactants and products are each at their lowest found, and apart, from runs that aren't among those timed here. Atoms count as bonded within 1.22 times the sum of their covalent radii plus 0.1 Å, and hollows of different stacking aren't told apart.", "search": "The learned potential PET-MAD began 18 scans and 40 guesses with the bonds half made, and refined the lowest, which it also tried at 24 other places. Another learned potential climbed from 32 copies of the lowest tops. DFT tried 3 of the lowest paths, and a lower one may exist. Moves between sites and conformers are taken to be faster than the step. One calculator jumped between all these structures, which is the likely cause of any warning on its trajectory's energy.", "known_errors": ["Against 15 barriers of small molecules on Ru, Rh, Ir and NiAl, derived from measurements (three are those of functionals that match molecular beams, one of them RPBE), the mean absolute error was 0.41 eV (46% of the mean size) in rev-vdW-DF2, 0.50 (55%) in r²SCAN+rVV10, 0.35 (39%) in optB88-vdW and 0.16 (18%) in RPBE. On average rev-vdW-DF2 put the 7 from the gas 0.56 eV (77%) too low, the 5 splittings on the surface 0.29 eV (31%) too low and the 3 recombinations 0.28 eV (22%) too high. In rev-vdW-DF2, 29 differences between them of over 0.2 eV (0.87 on average) were 58% off, and 86% had the right sign. So rev-vdW-DF2 missed our pass mark (0.2 eV and 25%, with differences under 50% off and 85% right in sign). RPBE met it. Trends between faces are barely tested. No measured case had a halogen, a precursor or a large ligand, or was on Mo or a silicide.", "A random 162 steps were searched again on PET-MAD alone, about three times as hard and from another seed. In rev-vdW-DF2 its top was over 0.1 eV lower (about 14% of a typical barrier) in 24, and that much higher in 11. Only 10 of the lower ones were converged saddles that lead to the products, and those were at most 0.5 eV lower.", "As a test of the program alone, VASP made r²SCAN+rVV10 single points on the same structures for 1099 steps of smaller fragments without spin. Its barriers differed from our DFT code's by a mean 0.004 eV (0.6% of their mean size), and by at most 0.03."], "outcome": "The top is a saddle that was converged on DFT's forces, with a negative curvature along its mode. DFT relaxations from its two sides gave the structures before and after it. Those could stop at 0.05 eV/Å, so either may be a shelf and no true minimum.", "top_above_the_reactants_eV": {"rev-vdW-DF2": 0.73, "r²SCAN+rVV10": 0.67, "optB88-vdW": 0.83, "RPBE": 0.78, "range": "0.16 eV, 21% of their mean size (0.16 eV without RPBE)"}, "reaction_energy_eV": {"rev-vdW-DF2": -0.08, "r²SCAN+rVV10": -0.2, "optB88-vdW": 0.04, "RPBE": -0.02, "range": "0.24 eV, of values near zero (0.24 eV without RPBE)", "signs": "differ"}, "rates": {"about": "By transition-state theory, at kT/h over the highest in free energy of the top and the two sides, with no tunnelling, diffusion or count of equivalent paths. Where two fragments meet, a constant is per site, and is to be multiplied by both coverages. The adsorbate's atoms vibrate harmonically on a rigid slab, with imaginary modes and those under 50 cm⁻¹ raised to that, which understates the entropy of what is loosely bound.", "°C": [200, 300, 400], "forward": {"rev-vdW-DF2_zero_point_change_to_the_top_eV": -0.16, "rev-vdW-DF2_prefactor_over_the_top_at_300_°C_per_s": "1.4e+13", "log10_rate_constant_per_s": {"rev-vdW-DF2": [7.0, 8.2, 9.0], "r²SCAN+rVV10": [7.6, 8.6, 9.4], "optB88-vdW": [6.0, 7.3, 8.2], "RPBE": [6.4, 7.7, 8.6], "range": [1.6, 1.3, 1.2], "range_without_RPBE": [1.6, 1.3, 1.2]}}, "backward": {"rev-vdW-DF2_zero_point_change_to_the_top_eV": -0.01, "rev-vdW-DF2_prefactor_over_the_top_at_300_°C_per_s": "8.8e+12", "log10_rate_constant_per_s": {"rev-vdW-DF2": [4.4, 5.9, 7.0], "r²SCAN+rVV10": [3.7, 5.3, 6.5], "optB88-vdW": [4.6, 6.1, 7.2], "RPBE": [4.5, 6.0, 7.0], "range": [0.9, 0.8, 0.7], "range_without_RPBE": [0.9, 0.8, 0.7]}}}, "in_rev-vdW-DF2": {"apart": {"CHNH*": "C to 2 Ru; N to 2 Ru", "CNH*": "C to 4 Ru; N to 2 Ru", "H*": "H to 3 Ru"}, "along_the_path": {"before": {"eV_against_the_top_on_the_structures_mesh": -0.76, "parting_C1–H2_Å": 1.1, "bonded": "C to 2 Ru; N to 2 Ru"}, "top": {"eV_against_the_top_on_the_structures_mesh": 0.0, "parting_C1–H2_Å": 1.52, "bonded": "C to 4 Ru; H to 1 Ru; N to 2 Ru"}, "after": {"eV_against_the_top_on_the_structures_mesh": -0.78, "parting_C1–H2_Å": 2.91, "bonded": "C to 4 Ru; H to 3 Ru; N to 2 Ru"}}, "at_the_top": {"bonds_to_the_slab_Å": {"C1–Ru(s)": [2.0, 2.02, 2.48, 2.51], "H2–Ru(s)": [1.7], "N3–Ru(s)": [2.1, 2.11]}, "own_bonds_Å": {"C1–N3": 1.37, "N3–H4": 1.02}, "bader_charge_e": -0.67, "bader_charges_e": {"C1": 0.06, "H2": -0.04, "N3": -1.11, "H4": 0.42}, "work_function_eV": {"clean": 5.2, "with_it": 4.68}, "d_band_centre_of_the_bonded_atoms_when_clean_eV": -1.38, "largest_move_of_a_slab_atom_Å": 0.13, "wavenumbers_cm-1": "847i 218 346 393 431 439 507 647 1012 1189 1714 3402", "structure_Å": "C1 0.00 0.00 1.03; H2 1.27 -0.72 1.46; N3 0.04 1.30 1.46; H4 0.17 1.57 2.44; Ru(s) 1.26 -0.99 -0.21; Ru(s) 1.20 1.76 -0.24; Ru(s) -1.42 -1.03 0.08; Ru(s) -1.48 1.79 0.10"}}, "run_times": ["a search for a fragment's poses with the learned potential PET-MAD (60 atoms): 189 s on 16 vCPUs (Intel Xeon).", "a search for a step's saddles with the learned potential PET-MAD (60 atoms): 443 s on 16 vCPUs (AMD EPYC).", "rev-vdW-DF2 search for a saddle and its ends in our DFT code, with the learned potential PET-MAD choosing the steps (60 atoms): 458 s on 16 vCPUs (AMD EPYC).", "rev-vdW-DF2 relaxation of a slab in our DFT code (56 atoms): 27 s on 16 vCPUs (AMD EPYC).", "rev-vdW-DF2 single point on a slab in our DFT code, with a search for lower electronic states, 3 runs (56 to 60 atoms): 19 to 650 s each on 16 vCPUs (AMD EPYC, Intel Xeon).", "r²SCAN+rVV10 single point on a slab in our DFT code, with a search for lower electronic states, 2 runs (56 to 60 atoms): 112 to 134 s each on 16 vCPUs (AMD EPYC).", "optB88-vdW single point on a slab in our DFT code, with a search for lower electronic states, 2 runs (56 to 60 atoms): 42 to 45 s each on 16 vCPUs (AMD EPYC).", "RPBE single point on a slab in our DFT code, with a search for lower electronic states, 2 runs (56 to 60 atoms): 24 to 65 s each on 16 vCPUs (AMD EPYC, Intel Xeon).", "searches for saddles and their ends with a learned potential, and not DFT (60 atoms): 21 s on one shared H100.", "rev-vdW-DF2 force constants of an adsorbate by finite differences in our DFT code (60 atoms): 206 s on 16 vCPUs (AMD EPYC)."]}